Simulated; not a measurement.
{"formula": "Sr2MnIrO6", "space_group": "I4/m", "property": "magnetocrystalline anisotropy and orbital moments", "method": {"name": "r²SCAN with spin–orbit coupling, by second variation with a local stand-in for r²SCAN's exchange–correlation kernel in the spins' response", "program": "dft", "known_error": "On 20 ferromagnetic metals in our tests, given their measured structures and orders, it had the measured easy direction for 15 and the anisotropy constant within a factor of two for 10, but another order can reverse its sign."}, "notes": ["These values belong to the calculated collinear order, which may well not be the real one, and another order would have others.", "The finest k-mesh has 1,960 points, with 138 empty bands and a smearing of 0.1 eV.", "In the calculated order, spins are opposed in all of the Ir–Mn pairs at 3.82 Å and in none at 4.16 Å. The real crystal's pattern can be another.", "An element's sites are numbered as they come in the structure.", "The remaining notes are on the crystal's structure and ground state.", "The magnetic orders were compared without spin–orbit coupling, which is strong on Ir, and can change which is lowest.", "r²SCAN+U can choose the wrong magnetic order, or give one to a crystal that really has none."], "caution": "The crystal's structure or ground state is in some doubt; see the notes after the results.", "values": {"anisotropy_constant_MJ_per_m3": null}, "structure": {"cell": {"a": 5.408, "c": 8.318}, "sites": [["Sr", "4d", 0, 0.5, 0.25], ["Mn", "2a", 0, 0, 0], ["Ir", "2b", 0, 0, 0.5], ["O", "4e", 0, 0, 0.2664], ["O", "8h", 0.1954, 0.2981, 0]], "relaxed_in": "r²SCAN+U (U = 1.7 eV on Mn)", "starting_structure": "a calculated one from the Alexandria database"}, "ground_state": {"method": "r²SCAN+U", "program": "dft", "energy_above_hull_meV_per_atom": 19, "magnetic_order": "antiferromagnetic", "kind_of_order_is_decided_in_this_method": false}, "notes_on_the_results": {"notes": ["None of the figures below is given as a value, since it is an oxide or a halide that comes out as a metal, which is often false and then spoils the anisotropy.", "Spin–orbit coupling is added to the collinear state by second variation. In r²SCAN the spin moments within atomic spheres are Mn ±3.22, Ir ±0.78, O1 ±0.20, O2 ±0.06 μB. This calculation leaves out the U, so its moments and gap differ from the ground state's. The magnetic atoms are taken to be those of Mn and Ir.", "The spins come out lying in the plane at right angles to c. Along c they cost 12.00 meV per magnetic atom more, so K = −31.61 MJ/m³, to within about 5.04 from the k-points and their smearing.", "Orbital moments within atomic spheres, in second variation, with the spins along c and then along a, and positive where parallel to the atom's spin: Mn 0.024 and −0.001; Ir 0.168 and 0.246; O1 0.018 and 0.015; O2 0.010 and 0.021 μB.", "The remaining notes are on the crystal's structure and ground state.", "The Mn and Ir ions lie on a symmetry axis and, by a rough count from the net moment, may have their d level partly filled. Uniform strains that split it led to no clearly lower state, but no run started from a Jahn–Teller distortion that alternates from ion to ion. So r²SCAN+U could have missed a gap that needs such a distortion, or an order of the orbitals or charges.", "The crystal comes out as a metal with its U, which suits insulators: a U favours moments, and an order of charges or orbitals that would open a gap can be missed."]}, "run_times": {"this_property": ["r²SCAN single point with force-theorem magnetic anisotropy, 2 runs (20 atoms, 245 k-points, spin-polarised): 51 s and 3.4 min (1,960-point k-mesh for the non-self-consistent bands) on 16 vCPUs (AMD EPYC).", "pymatgen, Ewald sums of magnetic dipoles: 1 s on 4 vCPUs (AMD EPYC).", "Together these used 68 vCPU-minutes."]}}